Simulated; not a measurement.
{"formula": "SrRh2Si2", "space_group": "I4/mmm", "property": "relaxed structure and formation energy", "method": {"name": "r²SCAN", "program": "dft", "known_error": "On alloys and other crystals with few anions or none in our tests, it missed measured formation enthalpies by 0.05 eV per atom and volumes by 1.5% on average. Its competing phases and elements may have used one too. Put on one zero, their energies agreed within 0.13 meV per atom in nine of ten, but about one magnetic run in fifty ended in another state."}, "notes": ["A learned potential took the relaxation's first steps, and DFT finished it. No distortion of lower symmetry was looked for, except any that an order of spins or orbitals brings, so the crystal may be unstable against one.", "The hull is built from a list of measured and predicted phases of these elements, in the same method. Most of those were relaxed by a learned potential and then loosely by DFT, which in a few left the potential's cell as it was.", "In our tests the cohesive energies of 22 transition metals missed by 0.4 eV per atom on average, and a compound carries its elements' errors in proportion.", "The states at the Fermi level are averaged over about 0.1 eV.", "The formation energy is relative to fcc Sr (ferromagnetic in r²SCAN, unlike the real metal; the moments lower that metal by about 8 meV per Sr atom), fcc Rh and diamond Si."], "caution": "Some of these results are doubtful; see the notes after them.", "values": {"formation_energy_eV_per_atom": -0.983, "energy_above_hull_meV_per_atom": 0, "cohesive_energy_eV_per_atom": 5.39, "band_gap_eV": 0.0, "states_at_fermi_level_per_eV_per_atom": 0.26, "unenhanced_sommerfeld_coefficient_mJ_per_K2_per_mol_of_atoms": 0.62, "density_g_per_cm3": 6.46, "volume_Å3_per_atom": 17.98, "magnetic_order": "none", "dimensions_of_bonding": 3, "is_polar": false, "nearest_neighbours_Å": {"Rh–Si": 2.38, "Sr–Si": 3.25}, "neighbours": {"Sr": "8 Si at 3.25 Å and 8 Rh at 3.36 Å [2 more Si at 3.85 Å]", "Rh": "4 Si at 2.38 Å, 4 Rh at 2.91 Å and 4 Sr at 3.36 Å", "Si": "4 Rh at 2.38 Å, 1 Si at 2.90 Å and 4 Sr at 3.25 Å [1 more Sr at 3.85 Å]"}, "lowest_mixture_of_other_formulas": [{"formula": "SrRh3Si2", "space_group": "Imma", "share_of_atoms": 0.6, "formation_energy_eV_per_atom": -0.954, "structure_is_from": "our own calculations"}, {"formula": "SrRhSi2", "space_group": "P2_1/m", "share_of_atoms": 0.4, "formation_energy_eV_per_atom": -0.755, "structure_is_from": "Alexandria"}], "energy_above_that_mixture_meV_per_atom": -108}, "structure": {"cell": {"a": 4.117, "c": 10.608}, "sites": [["Sr", "2a", 0, 0, 0], ["Rh", "4d", 0, 0.5, 0.25], ["Si", "4e", 0, 0, 0.3632]], "relaxed_in": "r²SCAN", "before_relaxation": {"source": "a calculated one, made by putting other elements into a structure from the Materials Project or the Crystallography Open Database and relaxing it with the learned potential PET-OMat", "space_group": "I4/mmm", "cell": {"a": 4.144, "c": 10.629}, "sites": [["Sr", "2a", 0, 0, 0], ["Rh", "4d", 0, 0.5, 0.25], ["Si", "4e", 0, 0, 0.3638]]}}, "notes_on_the_results": {"notes": ["Learned potentials relaxed some other structures of this formula and put them higher, and DFT didn't calculate them, so one may still be lower. The nearest is in space group P2_1/c, and is estimated to lie about 15 meV per atom higher.", "The relaxed crystal is itself among the listed phases, one built by analogy with a form of SrRh₂Ge₂.", "No lower state came from starting with parallel spins.", "Its electrons could fill whole bands, but these overlap the next by at least 1.99 eV."]}, "run_times": {"relaxation_and_ground_state": ["The learned potential PET-MAD, first guess at the structure, which DFT may not use (5 atoms): 16 s on 4 vCPUs (Intel Xeon).", "r²SCAN single point, 5 runs (5 atoms): from 6 s (400 k-points, light settings) to 9 s (972 k-points) on 4 vCPUs (AMD EPYC), summing to 38 s.", "r²SCAN relaxation (5 atoms, 400 k-points, 6 steps): 11 s on 4 vCPUs (AMD EPYC).", "r²SCAN single point with band energies (5 atoms, 512 k-points, bands at 210 k-points): 16 s on 4 vCPUs (AMD EPYC).", "Together these used 5.4 vCPU-minutes."]}}